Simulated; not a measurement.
{"formula": "YbGaGe", "space_group": "P6_3/mmc", "property": "plasma frequency and Fermi velocity", "method": {"name": "r²SCAN", "program": "The DFT code and BoltzTraP2 26.3.1", "known_error": "In our tests on 28 metals, its plasma frequencies missed the measured ones by 13% in the median and were mostly too high, most of all in the magnets Fe and FeSn, at 1.7 and 2.6 times the measured."}, "notes": ["BoltzTraP2 interpolated the bands from 480 irreducible k-points. The sums over the Fermi surface are at 300 K, without spin–orbit coupling. The plasma frequency is Drude's, unscreened. All electrons are taken to have one mean free path λ, which isn't calculated. Correlations that make electrons heavier are left out.", "The remaining notes are on the crystal's structure and ground state.", "r²SCAN binds trivalent Yb too weakly, by about 0.6 eV for each Yb atom beyond its usual error, and divalent YbCl₂ by 0.4, in our tests against measurement. It also puts Yb's filled 4f levels too high, which narrows the gap of a compound of divalent Yb or closes it."], "caution": "The crystal's structure or ground state is in some doubt; see the notes after the results.", "structure": {"cell": {"a": 4.156, "c": 16.846}, "sites": [["Yb", "2a", 0, 0, 0], ["Yb", "2b", 0, 0, 0.25], ["Ga", "4f", "1/3", "2/3", 0.1495], ["Ge", "4f", "1/3", "2/3", 0.6096]], "relaxed_in": "r²SCAN", "starting_structure": "a calculated one from the Materials Project"}, "values": {"plasma_frequency_eV": 2.45, "rms_fermi_velocity_1e5_m_per_s": 3.39, "resistivity_times_mean_free_path_1e-16_ohm_m2": 29.9, "lowest_plasma_frequency_eV": 2.18, "highest_plasma_frequency_eV": 2.57, "resistivity_times_mean_free_path_along_best_axis_1e-16_ohm_m2": 28.3, "resistivity_times_mean_free_path_along_worst_axis_1e-16_ohm_m2": 33.8}, "ground_state": {"method": "r²SCAN", "program": "dft", "energy_above_hull_meV_per_atom": 0, "magnetic_order": "none"}, "notes_on_the_results": {"notes": ["The plasma frequency is 2.57 eV in the ab plane and 2.18 along c, with a root mean square of 2.45. On their own k-mesh, these sums have 0.42 states per eV and atom at the Fermi level.", "The resistivity times λ is 28.3 × 10⁻¹⁶ Ω m² in the ab plane and 33.8 along c, with a harmonic mean of 29.9.", "The remaining notes are on the crystal's structure and ground state.", "Learned potentials relaxed some other structures of this formula and put them higher, and DFT didn't calculate them, so one may still be lower.", "Spin–orbit coupling takes the ground state's density of states at the Fermi level from 0.43 to 1.04 per eV per atom. So large a change may come from a sharp peak, and is then unreliable."]}, "run_times": {"this_property": ["r²SCAN single point with band energies (12 atoms, 300 k-points, bands at 32 k-points): 41 s on 4 vCPUs (AMD EPYC).", "r²SCAN single point with band energies, 6 runs (12 atoms, 300 k-points): from 22 s (bands at 90 k-points) to 58 s (bands at 480 k-points) on 16 vCPUs (AMD EPYC), summing to 4.0 min.", "BoltzTraP2, band interpolation and Boltzmann transport, 4 runs (12 atoms): from 11 s (25 bands, 32 irreducible k-points) to 21 s (26 bands, 208 irreducible k-points) on 4 vCPUs (AMD EPYC), summing to 67 s.", "Together these used 71 vCPU-minutes."]}}